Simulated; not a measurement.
{"formula": "Ba3Cu4As4", "space_group": "C2/m", "property": "relaxed structure and formation energy", "method": {"name": "r²SCAN", "program": "dft", "known_error": "On compounds other than oxides and halides in our tests, it missed measured formation enthalpies by 0.06 eV per atom and volumes by 1.6% on average. Its competing phases and elements may have used any of our builds. Put on one zero, their energies agreed within 0.13 meV per atom in nine of ten, but about one magnetic run in fifty ended in another state."}, "notes": ["A learned potential took the relaxation's first steps, and DFT finished it. No distortion of lower symmetry was looked for, except any that an order of spins or orbitals brings, so the crystal may be unstable against one.", "The hull is built from a list of measured and predicted phases of these elements, in the same method. Most of those were relaxed by a learned potential and then loosely by DFT, which in a few left the potential's cell as it was.", "In our tests the cohesive energies of 22 transition metals missed by 0.4 eV per atom on average, and a compound carries its elements' errors in proportion.", "The states at the Fermi level are averaged over about 0.1 eV.", "A label such as Ba1 counts that element's sites, in the structure's order.", "The formation energy is relative to bcc Ba, fcc Cu and black As (not its usual form).", "Our list of phases has no other structure of this formula, so none was compared."], "values": {"formation_energy_eV_per_atom": -0.755, "energy_above_hull_meV_per_atom": 22, "cohesive_energy_eV_per_atom": 3.77, "band_gap_eV": 0.0, "states_at_fermi_level_per_eV_per_atom": 0.16, "unenhanced_sommerfeld_coefficient_mJ_per_K2_per_mol_of_atoms": 0.37, "density_g_per_cm3": 6.14, "volume_Å3_per_atom": 23.73, "magnetic_order": "none", "dimensions_of_bonding": 3, "is_polar": false, "nearest_neighbours_Å": {"Cu–As": 2.39, "Ba–Cu": 3.09}, "neighbours": {"Ba1": "4 Cu at 3.41 Å, 8 As (4 at 3.49 and 4 at 3.50 Å) and 6 Ba (2 at 4.27 and 4 at 4.39 Å)", "Ba2": "8 Cu at 3.09 to 3.57 Å and 6 As at 3.27 to 3.53 Å [1 more As at 3.90 Å]", "Cu1": "3 As (2 at 2.39 and 1 at 2.41 Å) and 6 Ba (2 at 3.41, 2 at 3.55 and 2 at 3.57 Å) [CuAs₃ trigonal plane]", "Cu2": "3 As (1 at 2.44 and 2 at 2.46 Å), 2 Cu at 2.59 Å and 4 Ba (1 at 3.09, 1 at 3.39 and 2 at 3.56 Å)", "As1": "4 Cu (1 at 2.41, 1 at 2.44 and 2 at 2.46 Å) and 4 Ba (2 at 3.27 and 2 at 3.50 Å)", "As2": "2 Cu at 2.39 Å, 1 As at 2.60 Å and 6 Ba at 3.49 to 3.53 Å"}, "lowest_mixture_of_other_formulas": [{"formula": "BaCuAs", "space_group": "P6_3/mmc", "share_of_atoms": 0.545, "formation_energy_eV_per_atom": -0.905, "structure_is_from": "the Materials Project"}, {"formula": "Ba2Cu3As4", "space_group": "Ibam", "share_of_atoms": 0.409, "formation_energy_eV_per_atom": -0.692, "structure_is_by_analogy": true}, {"formula": "Cu", "share_of_atoms": 0.045}], "energy_above_that_mixture_meV_per_atom": 22}, "structure": {"cell": {"a": 25.205, "b": 4.273, "c": 4.893, "beta": 97.85}, "sites": [["Ba", "2a", 0, 0, 0], ["Ba", "4i", 0.3464, 0, 0.8896], ["Cu", "4i", 0.0952, 0, 0.5672], ["Cu", "4i", 0.2616, 0, 0.371], ["As", "4i", 0.1915, 0, 0.6691], ["As", "4i", 0.4479, 0, 0.4621]], "relaxed_in": "r²SCAN", "before_relaxation": {"source": "a calculated one from the Alexandria database", "space_group": "C2/m", "cell": {"a": 25.431, "b": 4.32, "c": 4.886, "beta": 98.23}, "sites": [["Ba", "2a", 0, 0, 0], ["Ba", "4i", 0.3467, 0, 0.8839], ["Cu", "4i", 0.096, 0, 0.5702], ["Cu", "4i", 0.2596, 0, 0.3561], ["As", "4i", 0.1928, 0, 0.6782], ["As", "4i", 0.4477, 0, 0.4603]]}}, "notes_on_the_results": {"notes": ["Through its 8 As, Ba1 shares faces with 4 Ba, edges with 8 Ba and 4 Cu, and corners with 8 Ba and 8 Cu. Through its 6 As, Ba2 shares faces with 2 Ba, edges with 4 Ba and 6 Cu, and corners with 8 Ba (Ba–As–Ba 139 to 147°) and 8 Cu. Through its 3 As, Cu1 shares edges with 6 Ba, and corners with 4 Ba and 5 Cu (Cu–As–Cu 118 to 132°). Through its 3 As, Cu2 shares edges with 2 Ba and 2 Cu, and corners with 8 Ba and 5 Cu (Cu–As–Cu 118 to 132°).", "The relaxed crystal is itself among the listed phases, one from Alexandria.", "No lower state came from starting with parallel spins.", "Its electrons could fill whole bands, but these overlap the next by at least 0.70 eV."]}, "run_times": {"relaxation_and_ground_state": ["The learned potential PET-MAD, first guess at the structure, which DFT may not use (11 atoms): 12 s on 4 vCPUs (AMD EPYC).", "r²SCAN single point, 2 runs (11 atoms): 17 s (128 k-points, light settings) and 20 s (49 k-points, spin-polarised) on 4 vCPUs (AMD EPYC).", "r²SCAN single point, 3 runs (11 atoms): from 10 s (128 k-points, spin-polarised, light settings) to 17 s (400 k-points) on 16 vCPUs (AMD EPYC), summing to 37 s.", "r²SCAN relaxation (11 atoms, 144 k-points, 6 steps): 18 s on 16 vCPUs (AMD EPYC).", "r²SCAN single point with band energies (11 atoms, 200 k-points, bands at 222 k-points): 26 s on 16 vCPUs (AMD EPYC).", "Together these used 25 vCPU-minutes."]}}